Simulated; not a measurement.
{"formula": "KTbMgBr6", "space_group": "P-31c", "property": "relaxed structure and formation energy", "method": {"name": "r²SCAN+rVV10", "program": "our DFT code"}, "notes": ["A learned potential took the relaxation's first steps, and DFT finished it. No distortion of lower symmetry was looked for, except any that an order of spins or orbitals brings, so the crystal may be unstable against one.", "The hull is built from a list of measured and predicted phases of these elements, in the same method. Most of those were relaxed by a learned potential and then loosely by DFT, which in a few left the potential's cell as it was.", "Our list of phases has no other structure of this formula, so none was compared.", "Tb is calculated as trivalent, with its 4f electrons held in the core, so their moment and levels are left out. Its PAW file is pslibrary's, regenerated with an added f projector that was set by agreement with VASP.", "Holding 4f in the core leaves false steps in formation energy from one lanthanide to the next. The energy above the hull mostly cancels these steps. A frozen 4f shell overstates the lanthanides' contraction. In our r²SCAN tests against measured cells, insulators' volumes were typically 2% too large with Pr or Nd and 1 to 2% too small with Dy to Tm, against 0.5% too large with Y, La or Lu.", "The gap in r²SCAN+rVV10 is usually too narrow, but the 4f levels that are left out, above all Pr's and Tb's, can really lie inside a wide gap, and make the real one narrower still."], "structure": {"cell": {"a": 7.079, "c": 13.817}, "sites": [["K", "2b", 0, 0, 0], ["Tb", "2c", "1/3", "2/3", 0.25], ["Mg", "2d", "2/3", "1/3", 0.25], ["Br", "12i", 0.0133, 0.3763, 0.6359]], "relaxed_in": "r²SCAN+rVV10", "before_relaxation": {"source": "a calculated one from the Alexandria database", "space_group": "P-31c", "cell": {"a": 7.18, "c": 14.58}, "sites": [["K", "2b", 0, 0, 0], ["Tb", "2c", "1/3", "2/3", 0.25], ["Mg", "2d", "2/3", "1/3", 0.25], ["Br", "12i", 0.0122, 0.3776, 0.641]]}}, "values": {"formation_energy_eV_per_atom": -1.959, "energy_above_hull_meV_per_atom": 28, "band_gap_eV": 4.81, "gap_is_direct": false, "least_direct_gap_eV": 4.84, "density_g_per_cm3": 3.89, "volume_Å3_per_atom": 33.31, "magnetic_order_without_4f_moments": "none", "dimensions_of_bonding": 3, "is_polar": false, "nearest_neighbours_Å": {"Mg–Br": 2.68, "Tb–Br": 2.8, "K–Br": 3.22}, "neighbours": {"K": "6 Br at 3.22 Å [KBr₆ octahedron]", "Tb": "6 Br at 2.80 Å [TbBr₆ octahedron, angles 81 to 97°]", "Mg": "6 Br at 2.68 Å [MgBr₆ octahedron, angles 86 to 97°]", "Br": "1 Mg at 2.68 Å, 1 Tb at 2.80 Å and 1 K at 3.22 Å"}, "lowest_mixture_of_other_formulas": [{"formula": "K2TbBr5", "space_group": "Pnma", "share_of_atoms": 0.444, "formation_energy_eV_per_atom": -2.116, "structure_is_by_analogy": true}, {"formula": "MgBr2", "space_group": "P-3m1", "share_of_atoms": 0.333, "formation_energy_eV_per_atom": -1.71, "structure_is_from": "the Materials Project"}, {"formula": "TbBr3", "space_group": "Cmcm", "share_of_atoms": 0.222, "formation_energy_eV_per_atom": -2.144, "structure_is_by_analogy": true}], "energy_above_that_mixture_meV_per_atom": 28}, "notes_on_the_results": {"notes": ["Through its 6 Br, Tb shares edges with 3 Mg. Through its 6 Br, Mg shares edges with 3 Tb. That count leaves out K.", "The formation energy is relative to bcc K, hcp Tb (taken without spin, though weak 5d moments would lower that metal by about 20 meV per atom in r²SCAN with 4f frozen), hcp Mg and solid Br₂.", "No moments survive from a start with parallel spins.", "The band gap is indirect, from M to Γ. The least direct gap lies at Γ."], "on_the_method": {"known_error": "On compounds with a large volume per atom in our tests, it missed measured formation enthalpies by 0.06 eV per atom and volumes by 1.7% on average. Its competing phases and elements may have used any of our builds. Put on one zero, their energies agreed within 0.13 meV per atom in nine of ten, but about one magnetic run in fifty ended in another state."}}, "run_times": {"relaxation_and_ground_state": ["The learned potential PET-OMat, first guess at the structure, which DFT may not use (18 atoms): 6 s on 4 vCPUs (Intel Xeon).", "Our DFT code, r²SCAN+rVV10 single point, 2 runs (18 atoms): 8 s (75 k-points) and 19 s (32 k-points, spin-polarised) on 16 vCPUs (Intel Xeon).", "Our DFT code, r²SCAN+rVV10 relaxation (18 atoms, 32 k-points, 7 steps): 23 s on 16 vCPUs (Intel Xeon).", "Our DFT code, r²SCAN+rVV10 single point with band energies, 2 runs (18 atoms, 32 k-points): 12 s (bands at 9 k-points) and 15 s (bands at 29 k-points) on 16 vCPUs.", "Together these used 21 vCPU-minutes."]}}